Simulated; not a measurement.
{"formula": "TlCd3(CO3)4", "space_group": "R32", "property": "refractive index and optical absorption", "method": {"name": "r²SCAN by independent particles, moved to HSE06's gap, without excitons, local fields, phonons or spin–orbit coupling", "program": "dft", "known_error": "We have no test on magnets, and in our tests on 54 other crystals with direct gaps over 1.2 eV, it missed the refractive index measured below the gap by 3% on average."}, "notes": ["The onsets share the error of HSE06's gap. We have no test on such magnets, and in our tests on 44 magnetic insulators of 3d metals HSE06 missed the measured gap by 0.7 eV on average.", "The remaining notes are on the crystal's structure and ground state.", "The gap of an oxide of Zn, Cd, In or tetravalent Sn in r²SCAN is often half the real one.", "r²SCAN can choose the wrong magnetic order, or give one to a crystal that really has none."], "caution": "The crystal's structure or ground state is in some doubt; see the notes after the results.", "structure": {"cell": {"a": 10.08, "c": 8.42}, "sites": [["Tl", "3a", 0, 0, 0], ["Cd", "9d", 0.5289, 0, 0], ["C", "3b", 0, 0, 0.5], ["C", "9e", 0.4692, 0, 0.5], ["O", "9e", 0.596, 0, 0.5], ["O", "9e", 0.8724, 0, 0.5], ["O", "18f", 0.0081, 0.206, 0.8244]], "relaxed_in": "r²SCAN", "starting_structure": "a calculated one from the Alexandria database"}, "values": {"refractive_index_at_long_wavelengths": 2.19, "electronic_permittivity": 4.81, "refractive_index_at_589_nm": 1.87, "refractive_index_at_589_nm_by_polarisation": {"across c": 1.94, "along c": 1.74}, "birefringence_at_long_wavelengths": 0.386, "birefringence_at_589_nm": 0.193, "abbe_number": null, "onset_of_direct_absorption_at_1_per_μm_eV": 1.22, "onset_above_band_gap_eV": 0.11, "onset_of_direct_absorption_at_10_per_μm_eV": 1.22, "direct_absorption_at_589_nm_per_μm": 5.4, "efficiency_of_an_ideal_solar_cell_0.5_μm_thick_by_direct_absorption_percent": 20.5}, "ground_state": {"method": "r²SCAN", "program": "dft", "energy_above_hull_meV_per_atom": 47, "magnetic_order": "antiferromagnetic"}, "notes_on_the_results": {"notes": ["Every transition is moved up by 0.77 eV, which makes the least direct gap 1.22 eV, as in HSE06. The band gap in HSE06 is 1.12 eV, and without phonons nothing is absorbed between the two.", "The transition across r²SCAN's least direct gap is weak: its Kane energy 2|p|²/m is 0.22 eV, as a mean over polarisations (0.31 across c and 0.03 along c). No transition at that point up to 3.0 eV higher has a mean Kane energy of 1 eV. But absorption is strong just above that gap, so the transition across the least direct gap doesn't describe the edge.", "Up to 8 eV, the mean ε₂, smoothed by 0.1 eV, has peaks of 1.2 at 2.4 eV and 1.5 at 4.7 eV.", "Light of 589 nm lies above the direct gap, so the index there is the real part of a complex one, which we haven't tested and which can change fast with the wavelength. The mean index doesn't rise from 656 nm to 486, where it is 1.72 and 1.69, so it has no Abbe number.", "Sunlight (AM1.5G) offers 43.9 mA/cm² above the band gap of 1.12 eV, of which a film 500 nm thick on a mirror, with no reflection at its front, absorbs 27.4 by direct transitions. With only the radiative loss of a perfect absorber with that gap, a film's efficiency would be 20.5%. That is as uncertain as the absorption near the edge.", "The shift exceeds the gap that it corrects, so the strength of the absorption near the edge is uncertain. Where that absorption is strong, the index is uncertain too, even at long wavelengths. In a magnet one shift for all transitions is crude, and those within an ion's own shell, which colour many such crystals, are missing. Local fields, which are strong in a molecule or a molecular ion, would lower the index most along its bonds, and can halve the birefringence, though they hardly changed a carbonate's. If p, d or f levels of Tl form a band edge, spin–orbit coupling mixes them, which can brighten a weak or forbidden transition, though not one that parity forbids.", "The remaining notes are on the crystal's structure and ground state.", "The ground state's band edges weren't searched for again with spin–orbit coupling, so its gap with that may be too wide.", "By the formula's charges, its Tl has a partly filled s shell, so in the real crystal those ions may split into two valences, and have no moments. In our tests the lowest forms of BaBiO₃, SrBiO₃ and BiO₂ had two Bi sites and no moments."]}, "run_times": {"this_property": ["HSE06 single point with band energies (40 atoms, 3×3×3 k-mesh, bands at 6 k-points, spin-polarised): 1.7 min on 32 vCPUs (AMD EPYC).", "r²SCAN single point with independent-particle optics (40 atoms, 80 k-points, 271 bands, k·p interpolation between the k-points, spin-polarised): 2.2 min on 16 vCPUs (Intel Xeon).", "r²SCAN single point with independent-particle optics (40 atoms, 80 k-points, 1 k-point for the optics, 46 empty bands, spin-polarised): 69 s on 16 vCPUs (Intel Xeon).", "Together these used 1.8 vCPU-hours."]}}